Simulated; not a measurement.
{"formula": "GdCuPb", "space_group": "P6_3mc", "property": "phonon-limited electrical resistivity", "method": {"name": "An attempt at harmonic phonons and their coupling to each spin's electrons by linear response in PBEsol, without spin–orbit coupling, and then at the Boltzmann equation with the spins held as they came out, whose result our own script scales to the converged plasma energies", "program": "dft"}, "notes": ["Magnons and disorder of the spins are left out. They add to the resistivity and mix the two spins' currents, the more so the nearer the ordering temperature is, which isn't calculated here. PBEsol treats the f electrons of Gd as ordinary band electrons, which is wrong where they are nearly localised. Spin–orbit coupling, which mixes the spins, is left out too, and may matter with Pb.", "These numbers are for spins that are held in order, which can itself make directions differ. If the real crystal orders only below 300 K, or not at all, then at 300 K its current isn't polarised, and any disordered moments may scatter more than the phonons do.", "It's in PBEsol since we don't run r²SCAN's linear response on magnets.", "The remaining notes are on the crystal's structure and ground state.", "r²SCAN can choose the wrong magnetic order in a metal."], "caution": "Some of these results are doubtful; see the notes after them.", "values": {"resistivity_300K_microohm_cm": null}, "structure": {"cell": {"a": 4.608, "c": 7.45}, "sites": [["Gd", "2a", 0, 0, 0], ["Cu", "2b", "1/3", "2/3", 0.1755], ["Pb", "2b", "1/3", "2/3", 0.7694]], "relaxed_in": "r²SCAN", "starting_structure": "a calculated one from the Open Quantum Materials Database"}, "ground_state": {"method": "r²SCAN", "program": "dft", "energy_above_hull_meV_per_atom": 19, "magnetic_order": "antiferromagnetic"}, "notes_on_the_results": {"notes": ["No value is given. It is a semimetal or a poor metal, with a plasma energy of 1.07 eV and 0.12 states per eV per atom in PBEsol for both spins together, whose few or slow carriers depend too much on the functional and the mesh.", "The run's numbers follow all the same. They may be far off.", "The DFT code relaxed the crystal again in PBEsol, starting from the ground state's magnetic order, where its volume is 3.1% smaller. The moments within its atoms' spheres are 2% below the ground state's. Linear response gave its harmonic phonons and their coupling to each spin's electrons, on a mesh that stands for a supercell 12 Å wide.", "With the spins held as they came out, the Boltzmann equation gives a perfect crystal 43.8 μΩ cm from phonons at 300 K, as the inverse of its mean conductivity. Its principal values are 33.9, 36.1 and 89.2. The mean free path, weighted by the current, is 37.5 nm.", "Carriers, in PBEsol: those of each spin have a plasma energy of 0.76 eV and 0.059 states per eV per atom, with λ = 0.049 and λ_tr = 0.047. λ_tr counts each collision by how much it turns the current.", "The two spins conduct alike along every direction, so the current isn't polarised.", "By Drude's formula, the resistivity is scaled from the plasma energies on the Fermi surface's mesh to the converged ones. On half as many points along each axis of that mesh, it differs by up to 14%. For any spin that carries much of the current, the full mesh's density of states is within 3% of the converged one. The phonons' own mesh wasn't refined. At q = (0, 0.25, 0), q = (0, 0.25, 0.5), q = (0.5, 0, 0) and q = (0.5, 0, 0.5) in the reciprocal axes of the cell that is given, where a distortion would double the magnetic cell, the phonons are merely interpolated, so an instability there could be missed.", "The remaining notes are on the crystal's structure and ground state.", "The crystal lies 19 meV per atom above another structure of this formula, one built by analogy with a form of GdAuPb, in space group F-43m.", "A non-collinear magnetic order, of which none was calculated, is likely to be lower."], "on_the_method": {"known_error": "It leaves out magnons and disorder of the spins, and in our tests it gave 0.24 to 0.79 times the measured resistivities of seven magnets that are ordered at 300 K, and Fe's current a polarisation of 21%, against 77% measured in a film (arXiv:2412.20531), but no crystal in those tests has f electrons among its bands. Those runs had passed the checks that this one failed."}}, "run_times": {"this_property": ["PBEsol single point (12 atoms, 45 k-points, spin-polarised): 17 s on 4 vCPUs (Intel Xeon).", "PBEsol single point (12 atoms, 320 k-points, spin-polarised): 18 s on 16 vCPUs (Intel Xeon).", "PBEsol relaxation (12 atoms, 144 k-points, spin-polarised, 5 steps): 16 s on 16 vCPUs (Intel Xeon).", "PBEsol DFPT electron–phonon coupling with its ground state and Boltzmann resistivity (12 atoms, 216 k-points, 8-point q-mesh, 4,096-point fine k- and q-mesh, spin-polarised): 6.5 h on 60 vCPUs (Intel Xeon).", "Together these used 392 vCPU-hours."]}}